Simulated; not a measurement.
{"material": "Fm-3m LaSe(100) on I4₁md TaP(001)", "family": "joints between two conductors", "design": {"substrate": "TaP", "film": "LaSe", "fit": 1}, "method": "One abrupt interface between two stoichiometric slabs in vacuum, at 0 K, with the film strained to the substrate. Indices are on the axes of each space group's standard setting. Each crystal was relaxed beforehand in r²SCAN+rVV10 in VASP. The learned potential PET-MAD ranked its faces and endings, and with D3 chose the arrangement, and but for magnetic metals and some other magnets set the film's thinning and inner displacements and each slab's far face, which DFT holds as they are. On earlier builds of our DFT code (PAW, 480 eV, dipole correction), r²SCAN+rVV10 first relaxed up to 6 Å on each side of the interface, and the same atoms of each slab alone, for up to three pairs of endings. The reported pair is the one that then had the highest work of separation less the cost of its two cuts, which is the potential's less what the bare slabs gain in DFT. The (001) of TaP is cut with its metal outermost. Wherever its bare slab's outer plane isn't yet wholly of P, the method starts that slab again with its outer bilayer slid and turned over, so that each Ta lies over an atom of P in the next bilayer, and each P over one of Ta. The film is then joined to the substrate again. PET-MAD, with D3, tries 48 placings of the two relaxed slabs as rigid bodies, and r²SCAN+rVV10 relaxes the best. That cell ends 1.07 J/m² below the first, so it's reported, and its positions from the learned potential are that placing's. In the reported joined cell, TaP's outer plane is wholly of P. The other bare slab is the search's own, and may not be its lowest.", "check_against_measurements": {"summary": "The works were compared with published values for 30 pairs. The 6 pairs of solid elements, whose values rest on estimated surface energies, were 0.27 J/m² off (root mean square), but the 24 of a metal on a carbide, nitride or boride, mostly measured as liquid drops and then raised by 28% (the median by which the solid metals' calculated surface energies exceed their liquids' measured surface tensions), were 1.3 J/m² too high on average, and their differences hardly beat predicting none (1.15 against 1.26 J/m²). The work functions of 41 faces, nearly all of elements, were 0.31 eV off, and 0.11 eV too low on average. Works between other compounds, and the distance, are unchecked. About a fifth of the library was added after this comparison: most of its magnets, ordered alloys and semimetals, every crystal of over 24 atoms, and those with Pr, Nd or a noble gas.", "properties": {"work of separation": {"bar": "missed, with an error in a change of 1.18 J/m², against a bar of 0.45 and 1.44 for predicting no change", "least_change_taken_as_resolved": "1.45 J/m²"}, "contact potential": {"bar": "missed, with an error in a change of 0.41 eV, against a bar of 0.30 and 0.82 for predicting no change", "least_change_taken_as_resolved": "0.45 eV"}}}, "warnings": ["Nothing tests how far the two crystals would react in time, or whether this interface could be grown. Other faces, endings or oxygen contents can give very different values."], "caution": "Some of these results are doubtful; see the notes after them.", "substrate": {"formula": "TaP", "space_group": "I4_1md", "lattice_lengths_A": [3.318, 3.318, 11.35], "face": "(001)", "cells_in_the_ending": 1, "outer_planes_before_relaxing": "Ta, P at 0.9 Å, Ta at 2.8 Å", "on_the_relaxed_bare_face": "each element's outermost atom lies at a depth of 0.0 Å for P and 0.9 Å for Ta", "bare_work_function_eV": 4.45}, "film": {"formula": "LaSe", "space_group": "Fm-3m", "lattice_lengths_A": [6.083, 6.083, 6.083], "face": "(100)", "cells_in_the_ending": 1, "outer_planes_before_relaxing": "LaSe, LaSe at 3.0 Å", "on_the_relaxed_bare_face": "each element's outermost atom lies at a depth of 0.0 Å for Se and 0.4 Å for La", "note": "The lattice lengths are the unstrained crystal's, and the bare levels the strained film's.", "bare_work_function_eV": 2.4}, "fit": "5 cells of LaSe(100) on 8 of TaP(001), with [031] along [1-10], in 88.1 Å² and 120 atoms; the film is strained by −2.4% and −2.4% in the plane and +0.7% along its normal", "values": {"work_of_separation_J_per_m2": 1.57, "shortest_distance_across_A": 2.81, "contact_potential_eV": -2.05}, "standard_errors": {}, "definitions": {"work_of_separation_J_per_m2": "The energy to part the interface into two relaxed slabs, with the film still strained.", "shortest_distance_across_A": "The shortest distance between an atom of the substrate and one of the film.", "contact_potential_eV": "The film's work function less the substrate's, on the bare faces that join."}, "search": ["the learned potential PET-MAD, with D3's dispersion, relaxed 32 placings, and has a work of separation of 2.20 J/m² for the first joined cell, against its own bare slabs", "TaP ends, before relaxing and in one cell of its face, in Ta, P at 0.9 Å, Ta at 2.8 Å", "LaSe ends, before relaxing and in one cell of its face, in LaSe, LaSe at 3.0 Å"], "other_endings": [], "bonding": "shortest distance across 2.81 Å (La–P, the film's atom first); contacts within 1.17 times their covalent radii and 0.7 Å of both atoms' shortest: La–P 10.2 per nm² at 2.81–3.11 Å, La–Ta 4.5 per nm² at 3.47–3.52 Å", "structure": {"cell_A": [[6.635, 6.635, 0.0], [-6.635, 6.635, 0.0], [0.0, 0.0, 38.4]], "symbols": "P Ta P Ta P Ta P Ta P Ta P Ta P Ta P Ta P Ta P Ta P Ta P Ta P Ta P Ta P Ta P Ta P Ta P Ta P Ta P Ta P Ta P Ta P Ta P Ta P Ta P Ta P Ta P Ta P Ta P Ta P Ta P Ta P Ta P Ta P Ta P Ta P Ta P Ta P Ta P Ta La Se La Se La Se La Se La Se La Se La Se La Se La Se La Se La Se La Se La Se La Se La Se La Se La Se La Se La Se La Se", "substrate_atoms": 80, "positions_from_the_learned_potential_A": [[-1.66, 4.96, 6.96], [3.32, 9.94, 7.88], [-3.32, 4.97, 9.82], [-1.66, 3.31, 10.78], [-3.32, 3.32, 12.66], [-1.66, 4.98, 13.6], [-1.66, 3.32, 15.46], [-3.32, 4.98, 16.35], [3.32, 4.98, 19.08], [1.66, 3.32, 18.15], [-1.66, 8.28, 6.96], [-3.31, 6.62, 7.88], [-3.32, 8.28, 9.82], [-1.66, 6.63, 10.78], [-3.32, 6.64, 12.66], [-1.66, 8.29, 13.6], [-1.66, 6.64, 15.46], [-3.32, 8.29, 16.35], [3.32, 8.29, 19.08], [1.66, 6.64, 18.15], [-4.97, 8.28, 6.96], [0.01, 13.26, 7.88], [0.0, 1.65, 9.82], [-4.98, 6.63, 10.78], [0.0, 0.0, 12.66], [-4.98, 8.29, 13.6], [-4.98, 6.64, 15.46], [-0.0, 1.66, 16.35], [-0.0, 4.98, 19.08], [-1.66, 3.32, 18.15], [1.66, 4.96, 6.96], [0.01, 3.3, 7.88], [0.0, 4.97, 9.82], [1.66, 3.31, 10.78], [-0.0, 3.32, 12.66], [1.66, 4.98, 13.6], [1.66, 3.32, 15.46], [-0.0, 4.98, 16.35], [-0.0, 11.61, 19.08], [-4.98, 6.64, 18.15], [1.66, 8.28, 6.96], [0.01, 6.62, 7.88], [0.0, 8.28, 9.82], [1.66, 6.63, 10.78], [-0.0, 6.64, 12.66], [1.66, 8.29, 13.6], [1.66, 6.64, 15.46], [-0.0, 8.29, 16.35], [-3.32, 4.98, 19.08], [1.66, 9.95, 18.15], [1.66, 11.6, 6.96], [0.01, 9.94, 7.88], [0.0, 11.6, 9.82], [1.66, 9.94, 10.78], [-0.0, 9.95, 12.66], [-4.98, 4.98, 13.6], [1.66, 9.95, 15.46], [-0.0, 11.61, 16.35], [-3.32, 8.29, 19.08], [-1.66, 9.95, 18.15], [-1.66, 11.6, 6.96], [-3.31, 9.94, 7.88], [3.32, 4.97, 9.82], [-1.66, 9.94, 10.78], [3.32, 3.32, 12.66], [4.98, 4.98, 13.6], [-1.66, 9.95, 15.46], [3.32, 4.98, 16.35], [-0.0, 1.66, 19.08], [-1.66, 6.64, 18.15], [4.98, 8.28, 6.96], [3.32, 6.62, 7.88], [3.32, 8.28, 9.82], [4.98, 6.63, 10.78], [3.32, 6.64, 12.66], [-1.66, 1.66, 13.6], [4.98, 6.64, 15.46], [3.32, 8.29, 16.35], [-0.0, 8.29, 19.08], [4.98, 6.64, 18.15], [-0.05, 5.05, 31.11], [-1.38, 7.71, 31.44], [-1.38, 7.7, 28.25], [-0.05, 5.05, 28.19], [-0.06, 5.05, 25.04], [-1.38, 7.7, 25.22], [-1.38, 7.71, 22.25], [-0.05, 5.05, 21.88], [-2.71, 10.36, 31.11], [2.6, 6.38, 31.44], [2.6, 6.38, 28.25], [-2.71, 10.36, 28.19], [-2.71, 10.36, 25.04], [2.6, 6.38, 25.22], [2.6, 6.38, 22.25], [-2.71, 10.36, 21.89], [5.25, 7.71, 31.11], [-2.71, 3.73, 31.44], [-2.71, 3.72, 28.25], [5.25, 7.7, 28.19], [5.25, 7.7, 25.04], [-2.71, 3.72, 25.22], [-2.71, 3.73, 22.25], [5.25, 7.71, 21.89], [-4.04, 6.38, 31.11], [1.27, 2.4, 31.44], [1.27, 2.39, 28.25], [-4.03, 6.37, 28.19], [-4.04, 6.38, 25.04], [1.27, 2.4, 25.22], [1.27, 2.4, 22.25], [-4.04, 6.38, 21.88], [1.27, 9.04, 31.11], [-0.05, 11.69, 31.44], [-0.05, 11.68, 28.25], [1.27, 9.03, 28.19], [1.27, 9.03, 25.04], [-0.06, 11.69, 25.22], [-0.05, 11.69, 22.25], [1.27, 9.03, 21.88]], "relaxed_positions_A": [[-1.66, 4.96, 6.96], [3.32, 9.94, 7.88], [-3.32, 4.97, 9.82], [-1.66, 3.31, 10.78], [-3.32, 3.32, 12.66], [-1.66, 4.98, 13.6], [-1.65, 3.31, 15.47], [-3.32, 4.97, 16.35], [3.33, 4.96, 19.07], [1.67, 3.35, 18.16], [-1.66, 8.28, 6.96], [-3.31, 6.62, 7.88], [-3.32, 8.28, 9.82], [-1.66, 6.63, 10.78], [-3.32, 6.64, 12.66], [-1.66, 8.29, 13.6], [-1.66, 6.63, 15.47], [-3.32, 8.29, 16.38], [3.32, 8.3, 19.2], [1.63, 6.63, 18.14], [-4.97, 8.28, 6.96], [0.01, 13.26, 7.88], [0.0, 1.65, 9.82], [-4.98, 6.63, 10.78], [0.0, 0.0, 12.66], [-4.98, 8.29, 13.6], [-4.97, 6.63, 15.47], [0.01, 1.65, 16.35], [0.01, 4.98, 19.08], [-1.62, 3.32, 18.15], [1.66, 4.96, 6.96], [0.01, 3.3, 7.88], [0.0, 4.97, 9.82], [1.66, 3.31, 10.78], [0.0, 3.32, 12.66], [1.66, 4.98, 13.6], [1.66, 3.32, 15.47], [-0.0, 4.98, 16.33], [0.0, 11.61, 18.97], [-4.98, 6.66, 18.13], [1.66, 8.28, 6.96], [0.01, 6.62, 7.88], [0.0, 8.28, 9.82], [1.66, 6.63, 10.78], [0.0, 6.64, 12.66], [1.66, 8.29, 13.6], [1.65, 6.64, 15.47], [-0.02, 8.3, 16.34], [-3.33, 5.0, 19.05], [1.68, 9.96, 18.14], [1.66, 11.6, 6.96], [0.01, 9.94, 7.88], [0.0, 11.6, 9.82], [1.66, 9.94, 10.78], [0.0, 9.95, 12.66], [-4.98, 4.98, 13.6], [1.65, 9.95, 15.47], [0.0, 11.61, 16.33], [-3.32, 8.3, 19.2], [-1.66, 9.93, 18.14], [-1.66, 11.6, 6.96], [-3.31, 9.94, 7.88], [3.32, 4.97, 9.82], [-1.66, 9.94, 10.78], [3.32, 3.32, 12.66], [4.98, 4.98, 13.6], [-1.67, 9.96, 15.47], [3.32, 4.98, 16.35], [-0.02, 1.65, 19.05], [-1.67, 6.6, 18.16], [4.98, 8.28, 6.96], [3.32, 6.62, 7.88], [3.32, 8.28, 9.82], [4.98, 6.63, 10.78], [3.32, 6.64, 12.66], [-1.66, 1.66, 13.6], [4.98, 6.64, 15.47], [3.32, 8.3, 16.39], [0.02, 8.3, 19.05], [4.95, 6.63, 18.14], [-0.05, 5.05, 31.21], [-1.37, 7.7, 31.54], [-1.37, 7.7, 28.35], [-0.04, 5.04, 28.3], [-0.04, 5.04, 25.27], [-1.37, 7.69, 25.17], [-1.4, 7.71, 21.49], [-0.04, 5.04, 22.32], [-2.7, 10.35, 31.21], [2.61, 6.37, 31.54], [2.61, 6.37, 28.35], [-2.7, 10.35, 28.3], [-2.7, 10.35, 25.29], [2.61, 6.37, 25.18], [2.64, 6.39, 21.46], [-2.71, 10.36, 22.33], [5.26, 7.7, 31.21], [-2.7, 3.72, 31.54], [-2.7, 3.71, 28.35], [5.26, 7.69, 28.3], [5.26, 7.7, 25.29], [-2.7, 3.71, 25.17], [-2.71, 3.66, 21.48], [5.29, 7.71, 22.33], [-4.03, 6.37, 31.21], [1.28, 2.39, 31.54], [1.28, 2.39, 28.35], [-4.03, 6.37, 28.3], [-4.02, 6.37, 25.28], [1.28, 2.38, 25.17], [1.32, 2.37, 21.48], [-4.02, 6.34, 22.32], [1.28, 9.03, 31.21], [-0.05, 11.68, 31.54], [-0.05, 11.68, 28.35], [1.28, 9.02, 28.3], [1.28, 9.02, 25.28], [-0.05, 11.67, 25.16], [-0.05, 11.68, 21.77], [1.26, 9.01, 22.32]], "largest_force_eV_per_A": 0.068}, "notes_on_the_results": {"warnings": ["TaP has few states at its Fermi level, which its faces, strain or doping can therefore move, and it's calculated without spin–orbit coupling.", "The joined cell has rearranged, moving an atom of Ta in TaP by 2.0 Å, and another search could end elsewhere.", "Alone, the slab of TaP has rearranged, moving an atom of Ta by 2.0 Å, much as in the joined cell. Its bare levels are that slab's, and the work is measured against it.", "The new slab is one more start, and not a search of the face's reconstructions, and the second joined cell is one more placing. A lower joined cell would have a higher work, and could have another line-up and dipole. The comparison with measurements had each search's own bare slabs and joined cell, so it doesn't test a work that is found this way."]}, "run_times": ["structure search with the learned potential PET-MAD and D3 (120 atoms): 159 s on 16 vCPUs (AMD EPYC).", "r²SCAN+rVV10 relaxation of a slab in our DFT code, 3 runs (40 to 120 atoms): 87 to 1,435 s each on 16 vCPUs (AMD EPYC, Intel Xeon).", "r²SCAN+rVV10 single point of a slab in our DFT code (120 atoms): 294 s on 60 vCPUs (AMD EPYC).", "r²SCAN+rVV10 single point of a slab in our DFT code, 2 runs (40 to 80 atoms): 130 to 138 s each on 16 vCPUs (AMD EPYC, Intel Xeon).", "r²SCAN+rVV10 single point of a slab in our DFT code, 2 runs (120 atoms): 480 to 538 s each on 32 vCPUs (AMD EPYC, Intel Xeon).", "r²SCAN+rVV10 single point of a slab in our DFT code, 2 runs (80 atoms): 106 to 237 s each on 16 vCPUs (AMD EPYC, Intel Xeon).", "r²SCAN+rVV10 single point of a slab in our DFT code (40 atoms): 156 s on 8 vCPUs (AMD EPYC).", "r²SCAN+rVV10 relaxation of a slab in our DFT code (80 atoms): 181 s on 8 vCPUs (AMD EPYC).", "search of a film's placings with the learned potential PET-MAD and D3 (120 atoms): 38 s on 16 vCPUs (Intel Xeon).", "r²SCAN+rVV10 relaxation of a slab in our DFT code (120 atoms): 811 s on 16 vCPUs (Intel Xeon)."]}